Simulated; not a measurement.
{"material": "amorphous Ta₅₇Zr₄₃ oxide", "nominal_atomic_percent": {"O": 69.56, "Ta": 17.35, "Zr": 13.09}, "how_its_cells_were_made": "The learned potential PET-MAD-S 1.6 cooled 6 melts of about 101 atoms (starting temperature 4000 to 4500 K) at 89 to 98 K/ps, with its pressure corrected to DFT's, to 45% of their starting temperature, and then to 300 K in a few ps. VASP, in r²SCAN+rVV10 without spin, then relaxed each glass's atoms and volume at 0 K. Springs kept the hot anions from pairing. So fast a quench leaves more disorder than a real glass has, and the composition may really crystallise or unmix.", "cell": "Number 3 of 6. One cell's values scatter about the glass's.", "atoms_in_the_cell": {"O": 68, "Ta": 16, "Zr": 14}, "structure": {"method": "A learned potential's quench, last relaxed in r²SCAN+rVV10 by our DFT code.", "cubic_cell_side_angstrom": 10.666, "positions_angstrom": {"O": [[10.22, 1.12, 3.37], [9.92, 0.68, 5.92], [7.02, 4.21, 2.44], [0.69, 6.82, 8.83], [4.71, 5.86, 5.33], [1.25, 7.4, 4.15], [2.73, 4.21, 4.85], [2.9, 9.82, 9.72], [2.63, 2.6, 7.13], [2.17, 4.82, 8.05], [9.45, 3.43, 1.57], [0.93, 8.5, 0.3], [6.65, 9.97, 9.07], [0.29, 3.12, 5.63], [4.63, 5.87, 2.54], [7.81, 6.55, 2.61], [5.42, 0.28, 3.58], [8.38, 2.96, 4.64], [9.37, 7.65, 5.06], [5.15, 10.39, 6.97], [1.97, 5.65, 2.31], [6.82, 2.64, 8.61], [5.93, 8.33, 1.75], [2.06, 9.75, 2.98], [5.1, 3.6, 6.98], [8.36, 4.23, 9.88], [2.41, 6.63, 6.41], [5.07, 10.34, 0.51], [5.1, 3.78, 3.98], [7.96, 7.61, 0.01], [7.79, 5.45, 5.33], [10.26, 4.93, 3.69], [4.07, 3.24, 1.76], [3.29, 6.18, 10.53], [10.06, 5.98, 0.98], [5.81, 7.99, 6.89], [10.02, 8.43, 2.49], [9.09, 7.81, 8.03], [1.16, 4.12, 0.13], [0.55, 0.52, 1.27], [3.25, 0.94, 1.92], [5.15, 8.07, 9.91], [8.83, 3.63, 7.12], [0.54, 8.89, 6.59], [7.76, 1.48, 2.81], [6.11, 2.15, 0.75], [4.35, 5.84, 7.86], [7.06, 5.81, 7.96], [7.99, 9.94, 3.98], [6.99, 1.05, 5.83], [6.05, 5.53, 0.12], [9.92, 9.64, 9.5], [8.48, 0.93, 8.09], [1.6, 3.04, 2.68], [3.4, 8.05, 1.67], [1.85, 1.02, 4.86], [7.82, 9.41, 6.54], [2.19, 1.62, 10.06], [8.09, 10.28, 0.97], [4.27, 8.76, 4.68], [9.69, 1.66, 10.2], [6.75, 7.73, 4.58], [3.43, 8.45, 7.72], [0.28, 2.85, 8.32], [10.28, 5.75, 6.47], [3.91, 3.49, 9.63], [0.82, 0.37, 7.95], [4.82, 0.98, 8.92]], "Ta": [[0.62, 7.23, 5.85], [6.85, 9.17, 0.23], [1.09, 1.68, 6.51], [3.33, 4.37, 3.04], [9.49, 4.34, 5.43], [8.61, 1.12, 4.6], [6.56, 0.91, 7.8], [4.53, 9.65, 8.86], [1.53, 0.98, 2.96], [3.52, 4.41, 6.6], [8.51, 8.13, 3.49], [4.21, 7.52, 6.08], [4.73, 6.82, 0.82], [0.3, 4.52, 1.96], [1.92, 3.36, 9.33], [8.97, 2.8, 8.78]], "Zr": [[6.16, 9.73, 5.23], [2.61, 6.77, 8.73], [8.01, 5.19, 0.98], [9.6, 9.82, 7.48], [7.74, 7.18, 6.68], [1.41, 7.91, 2.21], [5.98, 2.4, 2.7], [9.26, 1.29, 1.42], [4.21, 9.82, 2.4], [4.26, 1.76, 0.12], [9.97, 7.63, 9.98], [6.34, 5.55, 3.92], [5.86, 4.57, 8.75], [1.02, 10.55, 10.02]]}}, "density": {"method": "The volume that VASP's r²SCAN+rVV10 gave after the learned potential's quench.", "known_error": "It was 4% from the measured density (root mean square) in 45 oxide glasses and dense films.", "g_per_cm3": 7.2}, "thermal_conductivity": {"method": "Calculated by the harmonic theory of Allen and Feldman, in r²SCAN+rVV10 without spin, by our plane-wave PAW DFT code. That relaxed the cell's atoms again at its volume, to 0.003 eV/Å, and found its force constants by perturbation theory, at 500 eV and Γ. They were interpolated to 4×4×4 wavevectors, with the long-ranged forces of the Born charges. A mode's diffusivity sums its couplings to the others by the heat flux, and we gave that sum's delta function a Gaussian's standard deviation of 1.2 meV, which is four spacings of the lower half of the modes. The modes have Bose–Einstein statistics, and the structure is frozen at every temperature. Anharmonicity, the long free paths of sound waves, any electrons' heat and a film's interfaces are left out.", "known_error": "It usually reads low, and it failed its check on films. For about 55 bulk oxide glasses at room temperature, it gave a median 0.8 of the measured value, and 0.65 to 1.1 for eight in ten. About a quarter of those were measured as diffusivities, which we multiplied by our own heat capacities. For 19 oxide and nitride films the median was 0.8 too, but that range was 0.5 to 1.6, and it predicted the changes between one laboratory's films no better than assuming none. In–Zn and In–Ga–Zn oxides read 0.45 to 0.75, and no oxide of Hf or Zr could be checked. Other temperatures are nearly unchecked, and the cold values can be much lower still, as Si₃N₄'s was at 100 K.", "at_300_k_w_per_m_k": 0.926, "along_x_y_and_z_at_300_k_w_per_m_k": [0.952, 0.86, 0.966], "by_temperature_w_per_m_k": {"100 K": 0.456, "150 K": 0.634, "200 K": 0.765, "250 K": 0.859, "300 K": 0.926, "400 K": 1.01, "500 K": 1.06, "600 K": 1.09}}, "dielectric_response": {"method": "Perturbation theory in r²SCAN+rVV10 by our DFT code, on a shifted 2×2×2 mesh, with the ions' part from the harmonic modes at Γ. One soft mode can dominate that part in a cell.", "known_error": "These weren't themselves checked against measurements. In 356 oxide cells both constants were a median 2% above those of a method in VASP, whose static constant erred by about 25% against measured oxides. That one was 1.6 to 1.8 times too high for five of nine films with much La or Zr, and only 0.4 to 0.6 of the four highest measured constants, those of Nb₂O₅, SrTa₂O₆, LaLuO₃ and a bismuth borate.", "electronic_dielectric_constant": 4.81, "static_dielectric_constant": 28.5, "mean_born_charges_e": {"O": -2.6, "Ta": 6.3, "Zr": 5.45}}, "run_times": ["r²SCAN+rVV10 relaxation, perturbation theory with a field and Allen–Feldman sums in our DFT code (98 atoms): 494 s on 16 vCPUs (AMD EPYC)."]}